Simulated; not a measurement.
{"formula": "NaAuO", "space_group": "I4/mmm", "property": "effective masses", "method": {"name": "r²SCAN without spin–orbit coupling or phonons, as the bare bands' conductivity masses, averaged over each edge's carriers at 300 K", "program": "The DFT code and BoltzTraP2 26.3.1", "known_error": "In our tests against HSE06 with spin–orbit coupling, r²SCAN's mean masses were 8% off for the electrons of 12 semiconductors and 13% off for the holes of nine, which were mostly too light."}, "notes": ["A carrier's mass is the harmonic mean over directions.", "The distance to the next band is the least at one k-point, among the states within 0.1 eV of the edge.", "Spin–orbit coupling on its heavy atoms can change the masses markedly.", "Coordinates of k are in the reciprocal axes of the conventional cell.", "The remaining notes are on the crystal's structure and ground state.", "In our tests on compounds of Rh, Ir, Pd, Pt or Au with oxygen or a halogen, the gap in r²SCAN was typically 30 to 50% narrower than HSE06's, which may itself be too wide.", "With spin–orbit coupling a gap in r²SCAN is usually too narrow, so it needn't be nearer the real one than the gap without."], "values": {"electron_mass_mₑ": 0.57, "electron_masses_by_direction_mₑ": {"in the ab plane": 0.53, "along c": 0.67}, "electron_density_of_states_mass_mₑ": 0.94, "effective_density_of_conduction_states_at_300_K_per_cm3": 2.3e+19, "conduction_bottom_at": "near k = (0, 0, 0.52)", "distance_to_the_next_conduction_band_eV": 1.33, "hole_mass_mₑ": 2.0, "hole_masses_by_direction_mₑ": {"in the ab plane": 2.2, "along c": 1.6}, "hole_density_of_states_mass_mₑ": 1.9, "effective_density_of_valence_states_at_300_K_per_cm3": 6.6e+19, "valence_top_at": "zone-boundary point k = (1, 0, 0)", "distance_to_the_next_valence_band_eV": 0.17}, "structure": {"cell": {"a": 9.278, "c": 4.697}, "sites": [["Na", "8i", 0.3297, 0, 0], ["Au", "8h", 0.3383, 0.3383, 0], ["O", "8j", 0.1891, 0.5, 0]], "relaxed_in": "r²SCAN", "starting_structure": "a calculated one, made by putting other elements into a structure from the Materials Project or the Crystallography Open Database and relaxing it with the learned potential PET-OMat"}, "ground_state": {"method": "r²SCAN", "program": "dft", "energy_above_hull_meV_per_atom": 3, "magnetic_order": "none"}, "run_times": {"this_property": ["r²SCAN single point with band energies, 2 runs (12 atoms, 45 k-points): 9 s (bands at 1 k-point) and 14 s (bands at 42 k-points) on 4 vCPUs (Intel Xeon).", "r²SCAN single point with band energies, 4 runs (12 atoms, 45 k-points): from 6 s (bands at 195 k-points) to 26 s (bands at 216 k-points) on 16 vCPUs, summing to 59 s.", "BoltzTraP2, band interpolation and Boltzmann transport (12 atoms, 3 bands, 413 irreducible k-points): 5 s on 4 vCPUs (Intel Xeon).", "Together these used 18 vCPU-minutes."]}}